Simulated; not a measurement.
{"property": "migration barrier of a dopant or an impurity", "host": "BN", "host_structure": "zinc-blende", "guest": "Ge", "defect": "interstitial Ge", "charge": 2, "unpaired_electrons": 0, "choice_of_charge": "A rough first look in r²SCAN tried the charges +4, +2 and 0. This one was taken as the lowest of those over part of the gap. It needn't be the stable one at a given Fermi level.", "definition": "The highest point of the lowest path that was found on which the guest can travel without end in at least one direction, counted from the defect's lowest form (a form is a relaxed local minimum), at a fixed charge and spin. As for diffusion in equilibrium, the path needn't pass through that form, though a guest that starts there has to get out of it first. The guest may take a host atom's site while that atom stays beside it (within 3.3 Å for the lowest form, unless the path has a lower one, and about 4.7 Å on the way, or 0.3 Å more in the larger cell). It leaves out the energy to form the defect, and any trapping at others.", "method": "Plane-wave PAW DFT in our DFT code, on the host's r²SCAN lattice, with the supercell fixed and all atoms free. Forms were relaxed from many starts and joined by climbing-image elastic bands, in r²SCAN at 420 eV, in 128 sites with one mean-value k-point. The search then went on from its low forms and hops in 432 sites with the Γ point. In all it took 133 relaxations and 137 bands in r²SCAN. r²SCAN's barrier is from single points on the deciding structures, at 520 eV with one mean-value k-point. HSE06's adds to each of those the change from r²SCAN to HSE06 in the 128-site cell, where both relaxed the forms and the bands. HSE06 had no search of its own. The barrier has no spin polarisation. Single points at 420 eV, with the searches' k-points, then tested the lowest form and the highest saddle against r²SCAN's triplet and, if that lay under 2.5 eV above, against a start with opposite spins. Warnings about magnetism can come from those. A charged cell has a uniform background, and no correction, which would nearly cancel in a barrier. There is no zero-point, thermal, spin–orbit or added dispersion term.", "known_errors": "Against measured barriers of interstitials, r²SCAN missed 13 in covalent semiconductors, mostly silicon, by 0.11 eV on average (at worst 0.75 too low); 5 of H, Li and He in TiO₂, SnO₂ and In₂O₃ by 0.42 eV on average (at worst 1.15 too low); and 10 loosely measured ones, most in nitrides, by 0.43 eV on average (at worst 1.15 too low). HSE06 did about as well. None was of a halogen or in HfO₂, ZrO₂ or Al₂O₃, and a measured barrier can include trapping or be along a harder direction. The search can miss a lower form or path. A second one, with other random starts and twice the effort, moved 3 of 97 barriers by over 0.1 eV. VASP, on the same structures, came within 0.02 eV of 18 r²SCAN barriers of closed-shell defects in hosts with a gap, on average, and 0.11 at worst.", "migration_barrier_eV": {"r2SCAN": 4.93, "HSE06": 4.96}, "r2SCAN_barrier_is_for_travel": "in all three dimensions", "directions": {"about": "These are r²SCAN's as relaxed, and those by extent count from form A. Directions and planes are in the conventional cell, and stand for their equivalents, which together may span more dimensions than one path does. All but the lowest had a lighter search, and so are upper bounds.", "r2SCAN_barriers_by_extent_of_travel_eV": {"in all three dimensions": 4.93}, "if_it_never_rests_on_a_host_site": {"r2SCAN_barrier_eV": 1.85, "from_a_form_whose_r2SCAN_energy_is_eV": 3.16, "which_is": "Ge 0.7 Å from a site of B, with a displaced B atom 2.4 Å from it. Nearest to the guest are 3 N at 1.75 to 1.77 Å and 1 B at 1.94 Å."}}, "path": {"about": "Structures and energies here are r²SCAN's as relaxed, before the final single points, and energies count from form A. A letter stands for all of a form's copies by symmetry, and a hop may be taken either way. Up to five of the lowest forms are listed, with those on the path. Other atoms than those named may lie well off their sites.", "forms": {"A": {"r2SCAN_energy_eV": 0.0, "is": "Ge on a site of B, with a displaced B atom 2.7 Å from it. Nearest to the guest are 4 N at 1.76 to 1.81 Å."}, "B": {"r2SCAN_energy_eV": 0.57, "is": "Ge on a site of B, with a displaced B atom 2.1 Å from it. Nearest to the guest are 4 N at 1.79 to 1.86 Å and 1 B at 2.06 Å."}, "C": {"r2SCAN_energy_eV": 1.02, "is": "Ge on a site of B, with a displaced B atom 3.2 Å from it. Nearest to the guest are 4 N at 1.73 to 1.78 Å."}, "D": {"r2SCAN_energy_eV": 1.47, "is": "Ge on a site of B, with a displaced B atom 2.4 Å from it. Nearest to the guest are 4 N at 1.76 to 1.78 Å."}, "E": {"r2SCAN_energy_eV": 3.16, "is": "Ge 0.7 Å from a site of B, with a displaced B atom 2.4 Å from it. Nearest to the guest are 3 N at 1.75 to 1.77 Å and 1 B at 1.94 Å."}, "F": {"r2SCAN_energy_eV": 4.52, "is": "Ge between the sites. Nearest to the guest are 2 N at 1.73 Å, 1 B at 1.76 Å, 2 N at 2.02 to 2.03 Å and 2 B at 2.16 Å."}, "G": {"r2SCAN_energy_eV": 4.86, "is": "Ge between the sites. Nearest to the guest are 4 N at 1.71 to 1.95 Å, 1 B at 1.78 Å and 1 B at 2.04 Å."}}, "hops": [{"hop": 1, "between": ["C", "A"], "largest_moves": "B by 1.0 Å and B by 1.0 Å", "r2SCAN_energies_along_it_eV": [1.02, 1.44, 1.16, 1.06, 0.0]}, {"hop": 2, "between": ["E", "C"], "largest_moves": "B by 1.0 Å and Ge by 0.7 Å", "r2SCAN_energies_along_it_eV": [3.16, 4.39, 3.47, 2.96, 1.89, 1.02]}, {"hop": 3, "between": ["G", "E"], "largest_moves": "B by 1.6 Å and Ge by 1.0 Å", "r2SCAN_energies_along_it_eV": [4.86, 4.82, 4.93, 4.48, 3.52, 3.16]}, {"hop": 4, "between": ["F", "G"], "largest_moves": "B by 0.5 Å, B by 0.5 Å and Ge by 0.4 Å", "r2SCAN_energies_along_it_eV": [4.52, 4.61, 4.78, 4.92, 4.86], "is_the_highest": true}], "a_sequence_of_hops_that_repeats": [1, 2, 3, 4, 4, 3, 2, 1], "at_the_highest_saddle": "Nearest to the guest are 4 N at 1.72 to 1.94 Å, 1 B at 1.77 Å and 3 B at 2.07 to 2.13 Å."}, "r2SCAN_as_relaxed_by_sites_in_the_supercell_eV": {"128": 5.02, "432": 4.93, "128, for the larger cell's form and saddle": 5.02}, "structures": {"about": "The cells are the host's r²SCAN ones. The atoms are those within 4.5 Å of the guest, in Å from it, as r²SCAN relaxed them. The saddle needn't lie beside the lowest form.", "space_group": "F-43m (216)", "conventional_cell_ang": [[3.61, 0.0, 0.0], [0.0, 3.61, 0.0], [0.0, 0.0, 3.61]], "supercell_ang": [[0.0, 10.829, 10.829], [10.829, 0.0, 10.829], [10.829, 10.829, 0.0]], "lowest_form": ["Ge 0.00 0.00 0.00", "N 1.01 -1.02 1.02", "N -1.04 0.99 1.03", "N -1.04 -1.03 -0.99", "N 1.22 0.94 -0.94", "B -0.02 -1.88 -1.82", "B -0.02 1.82 1.88", "B 1.85 -0.03 1.89", "B 1.85 -1.89 0.03", "B -0.01 -1.88 1.88", "B -1.87 -1.89 0.03", "B -1.87 -0.03 1.89", "B -0.74 1.81 -1.81", "B 1.95 -0.08 -1.83", "B 1.95 1.83 0.08", "B -1.98 1.82 0.11", "B -1.98 -0.11 -1.81", "B 0.70 1.88 -1.88", "N 0.90 -0.92 -2.67", "N 0.90 2.67 0.92", "N 0.89 -2.74 -0.87", "N 0.89 0.87 2.74", "N -0.91 -2.74 0.93", "N -0.91 -0.93 2.74", "N -2.73 -0.94 0.94", "N 2.75 -0.96 -0.88", "N 2.75 0.88 0.96", "N -2.79 0.85 -0.85", "N -1.14 0.78 -2.71", "N -1.14 2.71 -0.78", "B -0.02 -0.04 -3.59", "B -0.02 3.59 0.04", "B 3.65 -0.04 0.04", "B -0.01 -3.65 0.03", "B -0.01 -0.03 3.65", "B -3.67 -0.05 0.05", "N -0.92 2.70 2.76", "N -0.92 -2.76 -2.70", "N 2.72 -0.93 2.76", "N 2.72 -2.76 0.93", "N 2.79 2.72 -0.86", "N 2.79 0.86 -2.72", "N -2.74 -2.76 -0.87", "N -2.74 0.87 2.76", "N 0.90 -2.75 2.75", "N -2.80 -0.98 -2.70", "N -2.80 2.70 0.98", "N 1.16 2.80 -2.80", "B 1.81 -1.84 -3.59", "B 1.81 3.59 1.84", "B -1.84 -1.86 -3.60", "B -1.84 3.60 1.86", "B 1.80 -3.65 -1.78", "B 1.80 1.78 3.65", "B 3.67 1.78 -1.78", "B -3.68 1.77 -1.77", "B -1.82 -3.66 -1.78", "B -1.82 1.78 3.66", "B 3.64 -1.86 -1.78", "B 3.64 1.78 1.86", "B 3.62 -1.84 1.84", "B 1.80 -3.65 1.84", "B 1.80 -1.84 3.65", "B -1.82 -3.65 1.84", "B -1.82 -1.84 3.65", "B -3.63 -1.85 1.85", "B -1.92 3.64 -1.78", "B -1.92 1.78 -3.64", "B -3.67 -1.87 -1.78", "B -3.67 1.78 1.87"], "highest_saddle": ["Ge 0.00 0.00 0.00", "N 1.32 0.18 1.09", "B -0.17 1.72 -0.38", "N -1.00 -1.43 0.53", "N -1.16 0.37 -1.41", "N 0.85 -1.35 -1.10", "B 0.33 -0.40 2.01", "B -2.04 -0.51 -0.37", "B 2.07 -0.52 -0.08", "B -0.11 -0.47 -2.22", "B -0.04 -2.37 -0.27", "N -0.99 2.36 0.65", "N -0.83 0.43 2.49", "B -1.81 1.36 1.54", "N 0.88 2.32 -1.20", "N -2.73 0.43 0.63", "B 1.94 1.38 1.69", "N 2.71 0.43 -1.09", "B 1.78 1.34 -2.03", "N 0.87 0.44 -2.96", "N 0.97 -1.49 2.61", "B -1.93 1.38 -2.16", "N 2.83 -1.47 0.71", "B -1.84 -2.28 1.58", "N 0.90 -3.18 0.67", "N -2.81 -1.42 -1.21", "B 1.85 -2.34 1.60", "N -0.94 -1.41 -3.01", "N 0.92 2.25 2.48", "N -0.92 -3.21 -1.17", "B 0.00 3.18 1.58", "B 1.83 -2.29 -2.06", "N 2.72 2.25 0.68", "B -1.84 -2.31 -2.08", "B 1.81 3.17 -0.23", "B 0.03 1.38 3.42", "B -1.88 3.22 -0.26", "N -2.76 2.27 -1.17", "B -0.03 3.20 -2.10", "N 2.82 0.44 2.59", "N -0.94 2.26 -2.99", "B -1.80 -0.48 3.39", "B 3.63 1.35 -0.21", "N -2.70 -1.36 2.46", "B -3.65 1.36 -0.27", "B -3.63 -0.47 1.56", "B 1.91 -0.47 3.48", "B 3.69 -0.48 1.64", "B -0.03 1.36 -3.88", "N -0.90 -3.17 2.47", "N -2.79 0.44 -3.03", "B 0.00 -2.33 3.44", "B 3.62 -0.48 -2.03", "N 0.90 4.05 0.67", "N 2.69 -1.36 -2.93", "N -2.72 -3.18 0.66", "B -3.68 -0.47 -2.10", "N -2.70 2.22 2.46", "B 1.79 -0.47 -3.86", "N 2.70 -3.17 -1.14", "B -3.66 -2.31 -0.25", "N -0.93 4.07 -1.16", "B -1.86 -0.47 -3.90", "B 3.67 -2.33 -0.23", "B -0.01 -4.09 1.57", "N 0.89 -3.17 -2.94", "N 0.93 0.44 4.30", "B 1.80 -4.09 -0.24", "B -1.83 -4.10 -0.24"]}, "warnings_in_any_run_including_those_set_aside": {"cutoff_below_recommended": "The cutoff of 420 eV is below the recommended 500 eV.", "neb_end_point": "The first end point is at least 0.053 eV higher than another geometry on the same side of the energy maximum, so the barrier from this end point is underestimated.", "barrier_in_doubt": "The path is highest at an end point, so it has no barrier, to the accuracy of force_tolerance.", "lost_moment": "An atom or the cell lost its initial magnetic moment."}, "run_times": ["a first look at one charge, with several r²SCAN relaxations side by side, in our DFT code (129 atoms): 101 s on 16 vCPUs (AMD EPYC).", "a stretch of the search, which is many r²SCAN relaxations and elastic bands, in our DFT code, 4 runs (129 to 433 atoms): 422 to 9,884 s each on 16 vCPUs (AMD EPYC).", "r²SCAN single point, in our DFT code, 2 runs (129 atoms): 13 to 18 s each on 16 vCPUs (AMD EPYC).", "r²SCAN single point, at the higher cutoff and on the finer mesh, in our DFT code, 4 runs (433 atoms): 56 to 82 s each on 16 vCPUs (AMD EPYC).", "relaxations in r²SCAN and then in HSE06, in our DFT code (129 atoms): 54 s on 16 vCPUs (AMD EPYC).", "elastic bands in r²SCAN and then in HSE06, with their ends' relaxations, in our DFT code, 3 runs (129 atoms): 256 to 716 s each on 16 vCPUs (AMD EPYC).", "HSE06 single point, in our DFT code (129 atoms): 42 s on 16 vCPUs (AMD EPYC).", "r²SCAN single points that test a closed shell against spin-polarised states, in our DFT code (433 atoms): 214 s on 16 vCPUs (AMD EPYC).", "r²SCAN and HSE06 single points that test a closed shell against spin-polarised states, in our DFT code, 2 runs (129 atoms): 213 to 267 s each on 16 vCPUs (AMD EPYC)."]}